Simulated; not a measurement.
{"formula": "Al7BN8", "space_group": "Cm", "property": "a dopant's or impurity's charge states, levels and formation energy", "of": {"defect": "Ti on B's site"}, "series": ["Guests on B's site in Al7BN8 (Cm)", "Ti on B's site in different crystals"], "results": {"r²SCAN": {"method": {"name": "r²SCAN supercell at one k-point, searched from several starting structures in PBEsol, corrected for its size, and set against HSE06's band edges, with the energies of the states that are stable or nearly so from a larger supercell of 240 atoms", "program": "VASP 6.6.1 for the supercells and the alignment of the band edges, and our DFT code for the host's permittivities, gap in HSE06 and competing phases, with our own scripts for the search, the relaxations and the size correction", "known_error": "As it's run here, against 45 measured levels of 3d metals on a site (19 in Si or Ge), this method was 0.21 eV off on average, or 17% of the gap (101% at worst), and mostly too high, where guessing mid-gap is 24% off. Any that it didn't find in the gap (8) count as at its edge. That missed our pass mark, since it often mistook the change from one guest to another. As it's run here, 30 levels of 3d metals were 0.19 eV from measured ones on average, or 22% of their mean depth, and mostly too high. Any that it didn't find in the gap (1) count as at its edge. The tests of the method as it's run here weren't blind: the calculation, and our rules for which values count, were refined after results on those cases had been seen, though nothing was fitted to them. With earlier builds and no larger supercell, a blind test passed our mark on 28 levels of Ti to Cu, nearly all in tetrahedral semiconductors, whose depths were 0.18 eV from measured ones on average (21% of the mean depth), though both in gaps of over 3.5 eV were 0.8 eV too high. Formation energies were checked only for 8 interstitial 3d metals in Si, and were 0.43 eV (16%) from measured ones on average, and mostly too low.", "formation_energies": "They are VASP's, all lowered by 0.11 eV, which is our DFT code's difference from it on single points at a charge of +1, each with its own elements. That is because VASP's PAW files here are lighter."}, "values": {"host_band_gap_in_HSE06_eV": 5.08, "stable_charges": [1, 0, -1], "transition_levels": [{"charges": "+1/0", "above_valence_band_eV": 3.44, "below_conduction_band_eV": 1.65}, {"charges": "0/-1", "above_valence_band_eV": 4.43, "below_conduction_band_eV": 0.66}], "formation_energy_with_fermi_level_at_valence_band_top_eV": {"+1": -3.97, "0": -0.53, "-1": 3.9, "-2": 9.37, "-3": 14.64}, "formation_energy_with_fermi_level_in_mid_gap_eV": -1.42, "growth_for_these_energies": {"favours_the_defect": "most", "chemical_potentials_from_elements_at_0_K_eV": {"Ti": -1.89, "B": -0.74}, "in_equilibrium_with": ["the phases into which the crystal would decompose, in its place", "solid BN from the Materials Project", "solid TiN from the Materials Project"]}, "unpaired_electrons": {"+1": 0, "0": 1, "-1": 2}, "capture_of_a_carrier": {"charge_before": 0, "captures": "hole", "zero_phonon_line_eV": 3.44, "relaxation_energy_eV": 0.85, "mean_phonon_energy_meV": 82, "huang_rhys_factor": 10.4, "classical_barrier_to_nonradiative_capture_eV": 1.97, "emission_peak_if_radiative_eV": 2.59, "emission_width_at_300_K_eV": 0.65}}, "bader_charges": {"method": "Bader's partition of r²SCAN's density in our DFT code, on VASP's structures and spins, in units of e. They are usually much smaller than formal charges.", "by_the_cell's_charge": {"+1": {"guest": 2.07, "atom_that_it_replaces": 2.16, "nearest_neighbours": [{"element": "N", "count": 4, "mean_charge": -2.21, "in_the_perfect_crystal": -2.41}]}, "0": {"guest": 1.81, "atom_that_it_replaces": 2.16, "nearest_neighbours": [{"element": "N", "count": 4, "mean_charge": -2.33, "in_the_perfect_crystal": -2.41}]}, "−1": {"guest": 1.45, "atom_that_it_replaces": 2.16, "nearest_neighbours": [{"element": "N", "count": 4, "mean_charge": -2.41, "in_the_perfect_crystal": -2.41}]}}}, "second_code": {"method": "Our DFT code repeated the stable states in r²SCAN as single points on VASP's structures and spins, with its own PAW files and its own energies of the elements. It then searched each for a lower electronic state, with the spin free and the atoms held. The structures, the band edges, any change in a larger supercell and any hydrogen-like estimate are taken from the first calculation, so those aren't checked.", "levels_above_valence_band": {"(+1/0)": {"VASP_eV": 3.44, "dft_eV": 3.43, "difference_as_percent_of_the_gap": -0.2}, "(0/−1)": {"VASP_eV": 4.43, "dft_eV": 4.43, "difference_as_percent_of_the_gap": 0.0}}, "formation_energy_from_the_elements_in_mid_gap": {"VASP_eV": -2.47, "dft_eV": -2.58, "difference_as_percent": -4.6}, "search_by_charge": {"+1": "It found no state more than 0.05 eV lower.", "0": "It found no state more than 0.05 eV lower.", "−1": "It found no state more than 0.05 eV lower."}}, "g0w0": {"method": "Our DFT code ran G₀W₀ from r²SCAN, without spin–orbit coupling, on the host's own cell, with a k-mesh of 3×3×3, and on the defect's closed shells, with the supercell's 96 sites and one k-point. A closed shell's quasiparticle gives the level with the atoms held, and our own code corrects that for the cell's size, taking its charge as a point. VASP's energy of the relaxation that follows is added where an electron leaves, and subtracted where one arrives. A level that takes several electrons at once is the mean of its steps. These levels weren't converged in the cell's size or checked against measurements, and a d or f level can depend strongly on the functional from which G₀W₀ starts.", "host's_gap_eV": 5.84, "levels": {"(+1/0)": {"r²SCAN's_level_as_percent_of_HSE06's_gap": 68, "G₀W₀'s_level_above_its_valence_band_eV": 3.59, "as_percent_of_its_gap": 62, "steps": [{"from_charge": 1, "to_charge": 0, "G₀W₀'s_level_with_the_atoms_held_eV": 4.38, "r²SCAN's_relaxation_energy_eV": 0.78, "change_in_a_larger_supercell_eV": -0.01}]}}}}, "HSE06": {"method": {"name": "HSE06 supercell at one k-point, with the atoms relaxed from where r²SCAN left them after a search in PBEsol, and corrected for its size, with r²SCAN's changes of energy in a larger supercell of 240 atoms", "program": "Our DFT code, after the semilocal runs in VASP 6.6.1, with our own scripts for the search, the relaxations and the size correction", "known_error": "As it's run here, against 45 measured levels of 3d metals on a site (19 in Si or Ge), this method was 0.18 eV off on average, or 16% of the gap (101% at worst), where guessing mid-gap is 24% off. Any that it didn't find in the gap (7) count as at its edge. That missed our pass mark, since it often mistook the change from one guest to another. As it's run here, 30 levels of 3d metals were 0.18 eV from measured ones on average, or 21% of their mean depth. Any that it didn't find in the gap (5) count as at its edge. The tests of the method as it's run here weren't blind: the calculation, and our rules for which values count, were refined after results on those cases had been seen, though nothing was fitted to them."}, "values": {"host_band_gap_eV": 5.04, "stable_charges": [1, 0, -1], "transition_levels": [{"charges": "+1/0", "above_valence_band_eV": 3.07, "below_conduction_band_eV": 1.97}, {"charges": "0/-1", "above_valence_band_eV": 4.29, "below_conduction_band_eV": 0.76}], "capture_of_a_carrier": {"charge_before": 0, "captures": "hole", "zero_phonon_line_eV": 3.07, "relaxation_energy_eV": 0.9, "mean_phonon_energy_meV": 83, "huang_rhys_factor": 10.8, "classical_barrier_to_nonradiative_capture_eV": 1.31, "emission_peak_if_radiative_eV": 2.17, "emission_width_at_300_K_eV": 0.67}}}, "DD-RSH-CAM": {"method": {"name": "DD-RSH-CAM supercell at one k-point, with the atoms relaxed from where r²SCAN left them after a search in PBEsol, and corrected for its size, with r²SCAN's changes of energy in a larger supercell of 240 atoms", "program": "Our DFT code, after the semilocal runs in VASP 6.6.1, with our own scripts for the search, the relaxations and the size correction", "known_error": "As it's run here, against 42 measured levels of 3d metals on a site (19 in Si or Ge), this method was 0.23 eV off on average, or 19% of the gap (89% at worst), where guessing mid-gap is 24% off. Any that it didn't find in the gap (7) count as at its edge. That missed our pass mark, since it often mistook the change from one guest to another. It gave no value for 3 more. As it's run here, 27 levels of 3d metals were 0.44 eV from measured ones on average, or 51% of their mean depth. We count that as a miss. Any that it didn't find in the gap (7) count as at its edge. It gave no value for 3 more, which may be the harder ones. The tests of the method as it's run here weren't blind: the calculation, and our rules for which values count, were refined after results on those cases had been seen, though nothing was fitted to them."}, "values": {"host_band_gap_eV": 5.89, "stable_charges": [1, 0, -1, -3], "transition_levels": [{"charges": "+1/0", "above_valence_band_eV": 3.4, "below_conduction_band_eV": 2.49}, {"charges": "0/-1", "above_valence_band_eV": 4.8, "below_conduction_band_eV": 1.09}, {"charges": "-1/-3", "above_valence_band_eV": 5.82, "below_conduction_band_eV": 0.08}], "capture_of_a_carrier": {"charge_before": 0, "captures": "hole", "zero_phonon_line_eV": 3.4, "relaxation_energy_eV": 0.99, "mean_phonon_energy_meV": 84, "huang_rhys_factor": 11.8, "classical_barrier_to_nonradiative_capture_eV": 1.47, "emission_peak_if_radiative_eV": 2.41, "emission_width_at_300_K_eV": 0.71}}}}, "agreement": "The functionals r²SCAN, HSE06 and DD-RSH-CAM agree that this defect can turn positive (a donor level) or negative (an acceptor level), but not on its charges: in r²SCAN and HSE06 it is stable at a charge of +1, 0 and −1; in DD-RSH-CAM at +1, 0, −1 and −3. A level counts here however deep it is, and needn't dope the crystal. Of the levels that can be compared, (+1/0) differs most: r²SCAN, HSE06 and DD-RSH-CAM put it 68%, 61% and 58% of the way up their gaps, and differ by 10% of the gap. These results aren't independent: the hybrids start from r²SCAN's structures and spins, or from each other's, and try no other charge, and r²SCAN takes HSE06's band edges.", "formation_energy_from_the_elements_in_mid_gap": {"about": "The guest comes from its element at 0 K, and any atom that it replaces returns to its own, so no compound limits their chemical potentials. The Fermi level is in the middle of HSE06's gap, and each method has its own lowest charge there. The elements have r²SCAN's structures and magnetic orders in each method, but for weak moments and moves worth under 0.05 eV, and any change that r²SCAN found in a larger supercell is added in each. Unless it's noted otherwise, the r²SCAN and rev-vdW-DF2 values are VASP's, shifted by our DFT code's difference from it on single points in r²SCAN. The HSE06 value comes from the same code and supercells as its levels, with no dispersion forces. The rev-vdW-DF2 value comes from single points in VASP on r²SCAN's structures and spins, at each charge within 0.5 eV of the lowest in r²SCAN. HSE06's and rev-vdW-DF2's formation energies haven't been checked against measurements. HSE06's value rests on elemental Ti, and a hybrid is poorly suited to a metal with partly filled d bands.", "r²SCAN": {"program": "VASP, shifted towards our DFT code", "charge": 1, "energy_eV": -2.58}, "HSE06": {"program": "our DFT code", "charge": 1, "energy_eV": -2.57, "by_charge_with_fermi_level_at_valence_band_top_eV": {"+1": -5.09, "0": -2.02, "−1": 2.27}}, "rev-vdW-DF2": {"program": "VASP, shifted towards our DFT code", "charge": 1, "energy_eV": -2.03}, "agreement": {"on_the_sign": "they agree", "spread_eV": 0.55, "spread_as_percent_of_the_mean_size": 23}}, "explaining_quantities": {"about": "These are for the first supercell, and the charges that came out stable, except those whose energy is only an estimate. Each functional relaxes from the last one's structure, and stops once it's predicted to gain under 8 meV more (16 in r²SCAN, after its first step), so distances may be a few hundredths of an Å off its own minimum, or still the last one's. One k-point can split bonds that should be equal, by as much as 6% for a soft centre in a narrow gap, and so a splitting of that size doesn't show a real distortion. A guest's move off its site may be false too. Orbitals are Kohn–Sham ones at the supercell's one k-point, which misses the band edges, and count from that functional's own valence-band top with no correction for the cell's charge, so they aren't transition levels. The nearest atoms needn't all be bonded.", "host_band_edges_on_r²SCAN's_structure_with_the_mean_potentials_aligned": {"r²SCAN": {"valence_band_top_eV": 0.0, "conduction_band_bottom_eV": 4.35}, "HSE06": {"valence_band_top_eV": -0.65, "conduction_band_bottom_eV": 4.43}}, "host_static_permittivity_in_r²SCAN_principal_values": [8.9, 9.5, 9.6], "r²SCAN": {"moments_and_shares": "within VASP's atomic spheres", "nearest_atoms_of_the_replaced_atom_Å": {"N": [1.63, 1.68, 1.71, 1.71]}, "by_charge": {"+1": {"no_atom_moved_in_this_functional": true, "nearest_atoms_Å": {"N": [1.93, 1.93, 1.95, 1.95]}, "guest_off_its_site_Å": 0.13, "largest_move_of_a_host_atom_Å": 0.29, "the_cell's_moment_μB": 0, "highest_filled_orbital": {"eV": -0.23, "percent_on_the_guest": 0}, "lowest_empty_orbital": {"eV": 3.06, "percent_on_the_guest": 88}}, "0": {"nearest_atoms_Å": {"N": [1.99, 2.01, 2.05, 2.09]}, "guest_off_its_site_Å": 0.24, "largest_move_of_a_host_atom_Å": 0.38, "the_cell's_moment_μB": 1, "moment_on_the_guest_μB": 0.84, "highest_filled_orbital": {"eV": 2.92, "percent_on_the_guest": 88}, "lowest_empty_orbital": {"eV": 3.66, "percent_on_the_guest": 89}}, "-1": {"nearest_atoms_Å": {"N": [2.12, 2.12, 2.12, 2.22]}, "guest_off_its_site_Å": 0.33, "largest_move_of_a_host_atom_Å": 0.51, "the_cell's_moment_μB": 2, "moment_on_the_guest_μB": 1.52, "highest_filled_orbital": {"eV": 3.67, "percent_on_the_guest": 89}, "lowest_empty_orbital": {"eV": 4.91, "percent_on_the_guest": 72}}}}, "HSE06": {"moments_and_shares": "Hirshfeld's and Voronoi's, in our DFT code", "nearest_atoms_of_the_replaced_atom_Å": {"N": [1.63, 1.68, 1.71, 1.71]}, "by_charge": {"+1": {"nearest_atoms_Å": {"N": [1.92, 1.92, 1.93, 1.93]}, "guest_off_its_site_Å": 0.12, "largest_move_of_a_host_atom_Å": 0.27, "the_cell's_moment_μB": 0, "highest_filled_orbital": {"eV": -0.25, "percent_on_the_guest": 0}, "lowest_empty_orbital": {"eV": 4.28, "percent_on_the_guest": 69}}, "0": {"nearest_atoms_Å": {"N": [1.98, 2.02, 2.04, 2.08]}, "guest_off_its_site_Å": 0.23, "largest_move_of_a_host_atom_Å": 0.38, "the_cell's_moment_μB": 1, "moment_on_the_guest_μB": 0.83, "highest_filled_orbital": {"eV": 2.33, "percent_on_the_guest": 73}, "lowest_empty_orbital": {"eV": 4.97, "percent_on_the_guest": 66}}, "-1": {"nearest_atoms_Å": {"N": [2.12, 2.12, 2.12, 2.21]}, "guest_off_its_site_Å": 0.31, "largest_move_of_a_host_atom_Å": 0.51, "the_cell's_moment_μB": 2, "moment_on_the_guest_μB": 1.53, "highest_filled_orbital": {"eV": 3.47, "percent_on_the_guest": 73}, "lowest_empty_orbital": {"eV": 5.79, "percent_on_the_guest": 7}}}}, "DD-RSH-CAM": {"moments_and_shares": "Hirshfeld's and Voronoi's, in our DFT code", "nearest_atoms_of_the_replaced_atom_Å": {"N": [1.63, 1.68, 1.71, 1.71]}, "by_charge": {"+1": {"nearest_atoms_Å": {"N": [1.91, 1.92, 1.93, 1.93]}, "guest_off_its_site_Å": 0.12, "largest_move_of_a_host_atom_Å": 0.26, "the_cell's_moment_μB": 0, "highest_filled_orbital": {"eV": -0.26, "percent_on_the_guest": 0}, "lowest_empty_orbital": {"eV": 5.53, "percent_on_the_guest": 62}}, "0": {"nearest_atoms_Å": {"N": [1.99, 2.02, 2.04, 2.08]}, "guest_off_its_site_Å": 0.22, "largest_move_of_a_host_atom_Å": 0.38, "the_cell's_moment_μB": 1, "moment_on_the_guest_μB": 0.85, "highest_filled_orbital": {"eV": 1.64, "percent_on_the_guest": 70}, "lowest_empty_orbital": {"eV": 6.23, "percent_on_the_guest": 60}}, "-1": {"nearest_atoms_Å": {"N": [2.14, 2.15, 2.15, 2.19]}, "guest_off_its_site_Å": 0.25, "largest_move_of_a_host_atom_Å": 0.52, "the_cell's_moment_μB": 2, "moment_on_the_guest_μB": 1.6, "highest_filled_orbital": {"eV": 3.1, "percent_on_the_guest": 75}, "lowest_empty_orbital": {"eV": 6.73, "percent_on_the_guest": 2}}, "-3": {"nearest_atoms_Å": {"N": [2.12, 2.13, 2.15, 2.2]}, "guest_off_its_site_Å": 0.23, "largest_move_of_a_host_atom_Å": 0.52, "the_cell's_moment_μB": 2, "moment_on_the_guest_μB": 1.61, "highest_filled_orbital": {"eV": 3.31, "percent_on_the_guest": 0}, "lowest_empty_orbital": {"eV": 6.68, "percent_on_the_guest": 3}}}}}, "structure": {"host": {"relaxed_in": "r²SCAN", "relaxed_by": "our DFT code", "cell": {"a": 9.766, "b": 6.092, "c": 7.183, "beta": 132.7}, "sites": [["Al", "2a", 0, 0, 0], ["Al", "2a", 0.0951, 0, 0.6771], ["Al", "2a", 0.5158, 0, 0.004], ["Al", "4b", 0.2637, 0.2519, 0.5113], ["Al", "4b", 0.3422, 0.2447, 0.1726], ["B", "2a", 0.5887, 0, 0.6741], ["N", "2a", 0.3234, 0, 0.0039], ["N", "2a", 0.4203, 0, 0.671], ["N", "2a", 0.7938, 0, 0.9766], ["N", "2a", 0.9055, 0, 0.6749], ["N", "4b", 0.0727, 0.2707, 0.5221], ["N", "4b", 0.1504, 0.2458, 0.1743]], "starting_structure": "an ordered model of a disordered alloy, made by putting other elements into a structure from the Materials Project or the Crystallography Open Database and relaxing it with the learned potential PET-OMat"}, "defect_in_r²SCAN": {"supercell_vectors_Å": [[9.766, 0.0, 0.005], [4.883, -9.137, 0.003], [-0.018, 0.0, -10.558]], "the_16_nearest_atoms_from_the_guest_by_charge_Å": {"+1": [["N", -1.93, 0.0, -0.01], ["N", 0.47, 0.0, 1.88], ["N", 0.54, -1.64, -0.92], ["N", 0.54, 1.63, -0.92], ["N", 2.86, 0.0, 0.02], ["Al", 2.37, 0.0, 1.82], ["Al", 2.45, -1.58, -0.88], ["Al", 2.45, 1.57, -0.88], ["Al", -2.52, 0.0, 1.8], ["Al", -0.1, 1.55, -2.72], ["Al", -0.1, -1.55, -2.72], ["Al", -0.09, 3.14, 0.03], ["Al", -2.58, 1.57, -0.87], ["Al", -0.09, -3.15, 0.03], ["Al", -2.58, -1.57, -0.87], ["Al", -0.1, 1.6, 2.73]], "0": [["N", 0.45, 1.71, -0.91], ["N", 0.46, -1.74, -0.9], ["N", 0.39, -0.03, 2.02], ["N", -2.09, -0.01, 0.04], ["N", 2.72, -0.02, 0.07], ["Al", 2.24, -0.02, 1.89], ["Al", 2.33, 1.58, -0.84], ["Al", 2.34, -1.61, -0.84], ["Al", -0.21, 1.55, -2.65], ["Al", -0.2, -1.58, -2.64], ["Al", -0.2, 3.13, 0.08], ["Al", -0.2, -3.17, 0.08], ["Al", -2.61, -0.02, 1.82], ["Al", -2.69, 1.53, -0.8], ["Al", -0.19, 1.56, 2.78], ["Al", -2.68, -1.56, -0.8]], "-1": [["N", 0.31, 0.0, 2.09], ["N", 0.4, -1.82, -1.01], ["N", 0.4, 1.82, -1.01], ["N", -2.22, 0.0, 0.01], ["N", 2.65, 0.0, 0.03], ["Al", 2.14, 0.0, 1.86], ["Al", 2.23, -1.59, -0.88], ["Al", 2.22, 1.59, -0.88], ["Al", -0.29, 1.57, -2.69], ["Al", -0.29, -1.57, -2.69], ["Al", -0.28, -3.15, 0.02], ["Al", -0.28, 3.15, 0.02], ["Al", -0.29, -1.59, 2.76], ["Al", -0.29, 1.59, 2.76], ["Al", -2.69, 0.0, 1.77], ["Al", -2.75, 1.53, -0.83]]}}}, "notes": {"on all the methods": ["Charges from +1 to −3 were calculated, in a supercell of 96 atoms whose images lie 9.8 Å apart. There, at one mean-value k-point, away from Γ, VASP relaxed 64 defect structures with PBEsol, and then, with r²SCAN, the best at each charge that the defect held. A relaxation stops, often at its first step in the second functional, once it is predicted to gain under 4 meV more in the first or 8 meV in the second (16 after its first step), and that gain is counted. One that runs out of steps may have up to 50 meV left. The size correction (after Kumagai and Oba) uses a static permittivity of 8.9 to 9.6 by axis. Of the structures in PBEsol, 36 began from random distortions, at charges of +1, 0, −1, −2 and −3. Where PBEsol left other forms near the best there, the lowest few were relaxed in r²SCAN too. That stage found no clearly lower state that is counted.", "Only the nearest neighbours are listed, so longer bonds may be left out.", "Every value leaves out spin–orbit coupling, which in r²SCAN hardly changes the host's gap.", "The host was relaxed with its symmetry kept. On a coarser k-mesh that both codes took, VASP's gap with the supercell's PAW files differs from our DFT code's in HSE06 by −0.005 eV (−0.1%), and in DD-RSH-CAM by −0.019 eV (−0.3%).", "DD-RSH-CAM's share of exact exchange comes from the electronic permittivity in r²SCAN, and wasn't made self-consistent. Fitted to the screening in the random-phase approximation on r²SCAN's bands, its inverse range is 1.45 Å⁻¹.", "The search can still miss a lower structure. In 91 settled defects of a random sample, twelve further random starting structures at each charge that they held lowered the least energy at some Fermi level by over 0.1 eV in 11, in r²SCAN's first supercell. The median of those falls was 0.4 eV (17% of the gap), and the largest 1.9 eV. Counting unstable charges too, 27 of 424 states fell by over 0.1 eV. This record's values include no such further random structures.", "To scale any error here, 0.1 eV is 2% of this crystal's gap in HSE06. The tests and other runs of ours that the methods' notes cite mostly used earlier builds of the programs."], "on r²SCAN": ["Its formation energy is below zero at every Fermi level, so either the crystal takes up this defect in bulk, or a competing phase that would limit it isn't listed.", "Aligned by the mean electrostatic potential, HSE06's valence-band top lies 0.65 eV below r²SCAN's, and its conduction-band bottom 0.08 eV above r²SCAN's, whose gap is 4.35 eV with the supercell's settings. Unless it is said below, a deep level stays put while those edges move, so its depth changes by that edge's shift.", "With r²SCAN, VASP also relaxed the states that are stable or nearly so in a larger supercell, of 240 atoms whose images lie 14.4 Å apart, and corrected them likewise. That changed their energies by −0.06 eV at +1, −0.07 eV at 0, −0.14 eV at −1 and +0.31 eV at −3. One more state was run in that cell, but at a charge of −2, not every run there finished and came to rest, so its energy is less sure. The results include those changes, while the structures and the relaxation that follows a capture are the first cell's. Any other charge takes the change of the nearest one that was repeated. Counting from the valence-band top, the first cell alone gave (+1/0) at 3.45 eV; (0/−1) at 4.50 eV.", "At a charge of +1, it has 4 N at 1.94 Å, where B had 4 N at 1.63 to 1.71 Å. At a charge of 0, with one unpaired electron and 94% of the atoms' spin on one Ti, it has 4 N at 1.99 to 2.09 Å, where B had 4 N at 1.63 to 1.71 Å. At a charge of −1, with two unpaired electrons and 96% of the atoms' spin on one Ti, it has 4 N at 2.12 to 2.22 Å, where B had 4 N at 1.63 to 1.71 Å, and lies 0.3 Å off the site.", "These energies put the crystal 135 meV per atom above its competing phases of other formulas, so it is taken as level with them, which narrows the chemical potentials' range or fixes them.", "At a charge of 0 the defect can capture a hole from the valence-band top, which frees 3.44 eV. The atoms then move, by 1.2 amu^½ Å in mass-weighted distance, and give 0.85 eV to phonons, so the emission peaks at 2.59 eV. Of that relaxation, 0.23 eV is the correction for the cell's size, mostly for the ions' polarisation beyond it. The motion and its forces are only those within the cell. By the forces that set off that motion, the phonons' mean energy is 82 meV, and so the Huang–Rhys factor is 10. That makes the band 0.62 eV wide at half its height in the cold, and 0.65 eV at 300 K. The two states' parabolas cross 2.0 eV up, which is the classical barrier to capture without light. Any error in HSE06's gap passes into these energies. Stiff modes rule the phonons' mean energy, so the Huang–Rhys factor is a lower bound. This isn't the light of a transition within Ti's own d or f shells, which wasn't calculated. In our tests of an earlier version of this method in GaN, emission peaks were 0.15 to 0.9 eV too low, or 4 to 26% of its gap.", "Where Ti has a partly filled d or f shell, its levels are less sure, since r²SCAN misplaces such a shell.", "N₂ is taken as no richer than at 1000 K and 1 bar, and all else is at 0 K. No growth is in equilibrium with so unstable a crystal. ", "The supercell's shape and volume were held, and the strain around this Ti reaches its images, so the formation energies may be too high or too low.", "HSE06 often makes so wide a gap too narrow, by a few tenths of an eV or, in the widest, by over 2 eV, so levels may lie further from one edge or both than is given, and one just inside the true gap may be missed. The edges' error also passes into the formation energies of charged states, and of those with a shallow or localised carrier.", "The chemical potentials rest on energies at 0 K in r²SCAN, by our DFT code, of the elements, the host and any competing phases, each relaxed within its symmetry and searched for lower magnetic states in small cells. Those phases were picked from lists of known and predicted crystals by earlier calculations and learned potentials' estimates, so one may have been missed. Unmeasured cells that seem to be only the host with a little of the guest weren't counted.", "The formation energy depends only on the difference between the two chemical potentials, and other pairs may give the same."], "on HSE06": ["Our DFT code then relaxed the perfect cell and six of the defect's structures in HSE06, on the same lattice. The perfect cell's atoms moved by up to 0.01 Å, which gained 0.01 eV, and the defect's structures were given the same moves beforehand. The valence-band top and the gap of 5.04 eV are HSE06's by our DFT code for the crystal's own cell, whose atoms were relaxed likewise, but on a k-mesh and with its symmetry kept. That narrowed the gap by 0.04 eV.", "At each structure's end our DFT code searched for a lower electronic state, with the net spin free. The atoms were held in that search, so it can miss a state that is lower only once they have moved. For the states that count it found none more than 0.03 eV lower.", "With r²SCAN, VASP also relaxed the states that are stable or nearly so in a larger supercell, of 240 atoms whose images lie 14.4 Å apart, and corrected them likewise. That changed their energies by −0.06 eV at +1, −0.07 eV at 0, −0.14 eV at −1 and +0.31 eV at −3. One more state was run in that cell, but at a charge of −2, not every run there finished and came to rest, so its energy is less sure. HSE06 wasn't run in that cell, and its energies at those charges are given the same changes. Any other charge takes the change of the nearest one that was repeated.", "As the Fermi level rises through the gap, the defect's charge goes from +1 to 0, then −1. (+1/0) lies 3.07 eV above the valence-band top and 1.97 eV below the conduction-band bottom. (0/−1) lies 4.29 eV above the valence-band top and 0.76 eV below the conduction-band bottom.", "Counting from the valence-band top, the study from r²SCAN's energies, in HSE06's gap of 5.08 eV on r²SCAN's structure, has (+1/0) at 3.44 eV; (0/−1) at 4.43 eV.", "At a charge of +1, it has 4 N at 1.92 Å, where B had 4 N at 1.63 to 1.71 Å. At a charge of 0, with one unpaired electron and 83% of the atoms' spin on one Ti, it has 4 N at 1.98 to 2.08 Å, where B had 4 N at 1.63 to 1.71 Å. At a charge of −1, with two unpaired electrons and 77% of the atoms' spin on one Ti, it has 4 N at 2.12 to 2.21 Å, where B had 4 N at 1.63 to 1.71 Å, and lies 0.3 Å off the site.", "The defect's own relaxation in HSE06 gained 0.01 eV at +1, 0.01 eV at 0, 0.01 eV at −1, 0.02 eV at −2 and 0.02 eV at −3.", "At a charge of 0 the defect can capture a hole from the valence-band top, which frees 3.07 eV. The atoms then move, by 1.2 amu^½ Å in mass-weighted distance, and give 0.90 eV to phonons, so the emission peaks at 2.17 eV. Of that relaxation, 0.24 eV is the correction for the cell's size, mostly for the ions' polarisation beyond it. The motion and its forces are only those within the cell. By the forces that set off that motion, the phonons' mean energy is 83 meV, and so the Huang–Rhys factor is 11. That makes the band 0.64 eV wide at half its height in the cold, and 0.67 eV at 300 K. The two states' parabolas cross 1.3 eV up, which is the classical barrier to capture without light. Any error in HSE06's gap passes into these energies. Stiff modes rule the phonons' mean energy, so the Huang–Rhys factor is a lower bound. This isn't the light of a transition within Ti's own d or f shells, which wasn't calculated. This hybrid's light, as it's calculated here, wasn't checked against measurement.", "Where Ti has a partly filled d or f shell, its levels are less sure, since its starting structures and spins come from semilocal functionals, and a hybrid too can misplace such a shell.", "HSE06 often makes so wide a gap too narrow, by a few tenths of an eV or, in the widest, by over 2 eV, so levels may lie further from one edge or both than is given, and one just inside the true gap may be missed."], "on DD-RSH-CAM": ["Our DFT code then relaxed the perfect cell and six of the defect's structures in DD-RSH-CAM, on the same lattice. The perfect cell's atoms hardly moved. The valence-band top and the gap of 5.89 eV are DD-RSH-CAM's by our DFT code for the crystal's own cell, whose atoms were relaxed likewise, but on a k-mesh and with its symmetry kept. That hardly changed the gap. DD-RSH-CAM's share of exact exchange falls from 100% at short range to 23% at long range, which is the inverse of the crystal's electronic permittivity, and is half way between at 0.3 Å.", "At each structure's end our DFT code searched for a lower electronic state, with the net spin free. The atoms were held in that search, so it can miss a state that is lower only once they have moved. For the states that count it found none more than 0.03 eV lower.", "With r²SCAN, VASP also relaxed the states that are stable or nearly so in a larger supercell, of 240 atoms whose images lie 14.4 Å apart, and corrected them likewise. That changed their energies by −0.06 eV at +1, −0.07 eV at 0, −0.14 eV at −1 and +0.31 eV at −3. One more state was run in that cell, but at a charge of −2, not every run there finished and came to rest, so its energy is less sure. DD-RSH-CAM wasn't run in that cell, and its energies at those charges are given the same changes. Any other charge takes the change of the nearest one that was repeated.", "As the Fermi level rises through the gap, the defect's charge goes from +1 to 0, then −1, then −3. (+1/0) lies 3.40 eV above the valence-band top and 2.49 eV below the conduction-band bottom. (0/−1) lies 4.80 eV above the valence-band top and 1.09 eV below the conduction-band bottom. (−1/−3) lies 5.82 eV above the valence-band top and 0.08 eV below the conduction-band bottom. It takes more than one electron at once (negative U), and there the charge −2 lies 0.17 eV higher.", "Counting from the valence-band top, the study from r²SCAN's energies, in HSE06's gap of 5.1 eV, has (+1/0) at 3.44 eV; (0/−1) at 4.43 eV. That puts (+1/0) 1.65 eV and (0/−1) 0.66 eV below HSE06's conduction-band bottom.", "At a charge of +1, it has 4 N at 1.92 Å, where B had 4 N at 1.63 to 1.71 Å. At a charge of 0, with one unpaired electron and 85% of the atoms' spin on one Ti, it has 4 N at 1.99 to 2.08 Å, where B had 4 N at 1.63 to 1.71 Å. At a charge of −1, with two unpaired electrons and 80% of the atoms' spin on one Ti, it has 4 N at 2.14 to 2.19 Å, where B had 4 N at 1.63 to 1.71 Å, and lies 0.3 Å off the site. At a charge of −3, with two unpaired electrons and 80% of the atoms' spin on one Ti, it has 4 N at 2.12 to 2.20 Å, where B had 4 N at 1.63 to 1.71 Å.", "The defect's own relaxation in DD-RSH-CAM gained 0.03 eV at +1, 0.01 eV at 0, 0.04 eV at −1, 0.03 eV at −2 and 0.05 eV at −3.", "At a charge of 0 the defect can capture a hole from the valence-band top, which frees 3.40 eV. The atoms then move, by 1.2 amu^½ Å in mass-weighted distance, and give 0.99 eV to phonons, so the emission peaks at 2.41 eV. Of that relaxation, 0.25 eV is the correction for the cell's size, mostly for the ions' polarisation beyond it. The motion and its forces are only those within the cell. By the forces that set off that motion, the phonons' mean energy is 84 meV, and so the Huang–Rhys factor is 12. That makes the band 0.68 eV wide at half its height in the cold, and 0.71 eV at 300 K. The two states' parabolas cross 1.5 eV up, which is the classical barrier to capture without light. Any error in DD-RSH-CAM's gap passes into these energies. Stiff modes rule the phonons' mean energy, so the Huang–Rhys factor is a lower bound. This isn't the light of a transition within Ti's own d or f shells, which wasn't calculated. This hybrid's light, as it's calculated here, wasn't checked against measurement.", "Where Ti has a partly filled d or f shell, its levels are less sure, since its starting structures and spins come from semilocal functionals, and a hybrid too can misplace such a shell. That near the conduction-band bottom, and at so high a charge, (−1/−3) may not lie in the gap at all, given the error of the correction for the cell's size.", "In the study in r²SCAN, the last electron at a charge of −3 is bound hardly more deeply, if at all, than one that traps itself in the perfect crystal, which gains perhaps 0.32 eV with its self-interaction avoided. So it may belong or pass to the host, and that charge may not be stable."]}, "run_times": ["HSE06 single point, with a search for lower states, in our DFT code, 2 runs (96 atoms): 156 to 218 s each on 8 vCPUs (AMD EPYC, Intel Xeon).", "HSE06 relaxation, with a search for lower states, in our DFT code, 7 runs (96 atoms): 151 to 1,851 s each on 8 vCPUs (AMD EPYC, Intel Xeon).", "HSE06 band edges of the host in our DFT code (16 atoms): 18 s on 16 vCPUs (AMD EPYC).", "HSE06 relaxation of the host's own cell in our DFT code (16 atoms): 50 s on 8 vCPUs (AMD EPYC).", "HSE06 band edges of the host in our DFT code (16 atoms): 128 s on 8 vCPUs (Intel Xeon).", "DD-RSH-CAM single point, with a search for lower states, in our DFT code, 2 runs (96 atoms): 196 to 243 s each on 8 vCPUs (AMD EPYC, Intel Xeon).", "DD-RSH-CAM relaxation, with a search for lower states, in our DFT code, 7 runs (96 atoms): 151 to 2,149 s each on 8 vCPUs (AMD EPYC, Intel Xeon).", "DD-RSH-CAM band edges of the host in our DFT code (16 atoms): 27 s on 16 vCPUs (AMD EPYC).", "DD-RSH-CAM relaxation of the host's own cell in our DFT code (16 atoms): 93 s on 8 vCPUs (AMD EPYC).", "DD-RSH-CAM band edges of the host in our DFT code (16 atoms): 83 s on 8 vCPUs (AMD EPYC).", "HSE06 single point of a reference in our DFT code, 2 runs (2 to 12 atoms): 19 to 49 s each on 8 vCPUs (AMD EPYC, Intel Xeon).", "r²SCAN single point, with a search for lower states, in our DFT code, 4 runs (96 atoms): 30 to 257 s each on 8 vCPUs (AMD EPYC, Intel Xeon).", "r²SCAN single point of a reference in our DFT code, 2 runs (2 to 12 atoms): 3 to 10 s each on 8 vCPUs (AMD EPYC).", "G₀W₀ of the host in our DFT code (16 atoms): 20 s on 16 vCPUs (AMD EPYC).", "G₀W₀ of a doped supercell in our DFT code (96 atoms): 113 s on 16 vCPUs (Intel Xeon)."]}